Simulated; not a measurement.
{"formula": "Bi2CuInSe5", "space_group": "Cmc2_1", "property": "relaxed structure and formation energy", "method": {"name": "r²SCAN+rVV10", "program": "dft"}, "notes": ["A learned potential took the relaxation's first steps, and DFT finished it. No distortion of lower symmetry was looked for, except any that an order of spins or orbitals brings, so the crystal may be unstable against one.", "The values with spin–orbit coupling rest on a further run, with no atom moved. All the others leave it out. In our tests on four compounds of Pb, formation energies lay 0.12 eV per atom below measured enthalpies on average without the coupling, and 0.03 below with it.", "The hull is built from a list of measured and predicted phases of these elements, in the same method. Most of those were relaxed by a learned potential and then loosely by DFT, which in a few left the potential's cell as it was.", "In our tests the cohesive energies of 22 transition metals missed by 0.4 eV per atom on average, and a compound carries its elements' errors in proportion.", "Without spin–orbit coupling, which lowers free atoms of Tl, Pb, Bi and Po, the cohesive energy is too high.", "A label such as Bi1 counts that element's sites, in the structure's order.", "Our list of phases has no other structure of this formula, so none was compared.", "Its band edges weren't searched for again with spin–orbit coupling, so its gap with that may be too wide. Its two gaps alone don't show whether spin–orbit coupling has inverted the bands.", "r²SCAN+rVV10 puts Cu's and Ag's filled d levels too high, so such a compound's gap is typically 0.6 to 1.1 eV too narrow, and can close.", "With spin–orbit coupling a gap in r²SCAN+rVV10 is usually too narrow, unless the bands are inverted, so it needn't be nearer the real one than the gap without."], "caution": "Some of these results are doubtful; see the notes after them.", "structure": {"cell": {"a": 3.957, "b": 18.313, "c": 12.565}, "sites": [["Bi", "4a", 0, 0.0985, 0], ["Bi", "4a", 0, 0.106, 0.4041], ["Cu", "4a", 0, 0.4309, 0.1984], ["In", "4a", 0, 0.2224, 0.6492], ["Se", "4a", 0, 0.0398, 0.6006], ["Se", "4a", 0, 0.2843, 0.9881], ["Se", "4a", 0, 0.3111, 0.2813], ["Se", "4a", 0, 0.368, 0.6523], ["Se", "4a", 0, 0.4953, 0.3636]], "relaxed_in": "r²SCAN+rVV10", "before_relaxation": {"source": "a calculated one from the Alexandria database", "space_group": "Cmc2_1", "cell": {"a": 4.006, "b": 18.79, "c": 12.975}, "sites": [["Bi", "4a", 0, 0.096, 0], ["Bi", "4a", 0, 0.103, 0.411], ["Cu", "4a", 0, 0.4333, 0.1979], ["In", "4a", 0, 0.224, 0.6407], ["Se", "4a", 0, 0.0369, 0.6024], ["Se", "4a", 0, 0.2866, 0.9799], ["Se", "4a", 0, 0.3134, 0.2676], ["Se", "4a", 0, 0.3673, 0.6469], ["Se", "4a", 0, 0.4938, 0.364]]}}, "values": {"formation_energy_eV_per_atom": -0.413, "energy_above_hull_meV_per_atom": 69, "cohesive_energy_eV_per_atom": 3.23, "band_gap_eV": 0.35, "gap_is_direct": true, "least_direct_gap_eV": 0.35, "density_g_per_cm3": 7.23, "volume_Å3_per_atom": 25.29, "magnetic_order": "none", "formation_energy_with_spin_orbit_eV_per_atom": -0.366, "band_gap_with_spin_orbit_eV": 0.15, "least_direct_gap_with_spin_orbit_eV": 0.15, "dimensions_of_bonding": 3, "is_polar": true, "nearest_neighbours_Å": {"Cu–Se": 2.39, "In–Se": 2.65, "Bi–Se": 2.75}, "neighbours": {"Bi1": "6 Se at 2.82 to 3.41 Å [2 more Se at 3.77 Å]", "Bi2": "5 Se (1 at 2.75, 2 at 2.88 and 2 at 3.01 Å)", "Cu": "4 Se (3 at 2.39 and 1 at 2.43 Å) [CuSe₄ tetrahedron, angles 94 to 115°]", "In": "6 Se (5 at 2.65 to 2.83 and 1 at 3.40 Å)", "Se1": "2 Cu at 2.39 Å (112° apart), 2 Bi at 2.75 and 2.83 Å and 1 In at 3.40 Å", "Se2": "2 In at 2.83 Å and 3 Bi (2 at 3.01 and 1 at 3.41 Å)", "Se3": "1 Cu at 2.43 Å and 2 In at 2.65 Å", "Se4": "1 In at 2.67 Å and 2 Bi at 2.82 Å", "Se5": "1 Cu at 2.39 Å and 4 Bi (2 at 2.88 and 2 at 3.13 Å)"}, "shortest_distances_of_other_pairs_Å": {"Cu–In": 3.49, "Bi–In": 3.75, "Bi–Bi": 3.93, "Cu–Cu": 3.96, "In–In": 3.96}, "lowest_mixture_of_other_formulas": [{"formula": "Bi2Se3", "space_group": "R-3m", "share_of_atoms": 0.556, "formation_energy_eV_per_atom": -0.439, "structure_is_from": "the Materials Project"}, {"formula": "CuInSe2", "space_group": "I-42d", "share_of_atoms": 0.444, "formation_energy_eV_per_atom": -0.537, "structure_is_from": "the Materials Project"}], "energy_above_that_mixture_meV_per_atom": 69}, "notes_on_the_results": {"notes": ["With a gap as narrow as this crystal's, r²SCAN+rVV10 can put the wrong valley lowest, as it does in Ge.", "Through its 6 Se, Bi1 shares a face with 1 Bi, edges with 2 Bi and 2 In, and corners with 4 Bi (Bi–Se–Bi 133 to 136°), 4 Cu and 1 In. Through its 5 Se, Bi2 shares faces with 1 Bi and 1 In, edges with 2 Bi, and corners with 4 Bi (Bi–Se–Bi 133 to 136°), 4 Cu and 2 In. Through its 4 Se, Cu shares edges with 2 In, and corners with 8 Bi and 2 Cu (Cu–Se–Cu 112°). Through its 6 Se, In shares a face with 1 Bi, edges with 2 Bi, 2 Cu and 2 In, and corners with 3 Bi.", "The formation energy is relative to rhombohedral Bi, fcc Cu, fcc In and trigonal Se.", "No moments survive from a start with parallel spins.", "The band gap is direct, at Γ."], "on_the_method": {"known_error": "On compounds with a large volume per atom in our tests, it missed measured formation enthalpies by 0.06 eV per atom and volumes by 1.7% on average. Its competing phases and elements may have used any of our builds. Put on one zero, their energies agreed within 0.13 meV per atom in nine of ten, but about one magnetic run in fifty ended in another state."}}, "run_times": {"relaxation_and_ground_state": ["The learned potential PET-MAD, first guess at the structure, which DFT may not use (18 atoms): 18 s on 4 vCPUs (AMD EPYC).", "r²SCAN+rVV10 single point, 3 runs (18 atoms): from 30 s (40 k-points, light settings) to 61 s (20 k-points, spin-polarised) on 4 vCPUs (Intel Xeon), summing to 2.1 min.", "r²SCAN+rVV10 single point, 2 runs (18 atoms): 11 s (40 k-points, spin-polarised, light settings) and 36 s (80 k-points) on 16 vCPUs.", "r²SCAN+rVV10 relaxation (18 atoms, 81 k-points, 9 steps): 67 s on 16 vCPUs (Intel Xeon).", "r²SCAN+rVV10 single point with band energies, 2 runs (18 atoms, 80 k-points): 23 s (bands at 4 k-points) and 50 s (bands at 69 k-points) on 16 vCPUs (Intel Xeon).", "r²SCAN+rVV10+SOC single point with band energies (18 atoms, 40 k-points, bands at 9 k-points): 66 s on 16 vCPUs (Intel Xeon).", "Together these used 77 vCPU-minutes."]}}